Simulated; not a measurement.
{"formula": "K3LaCe2Se6", "space_group": "C2/m", "property": "relaxed structure and formation energy", "method": {"name": "r²SCAN+rVV10", "program": "dft", "known_error": "On compounds with a large volume per atom in our tests, it missed measured formation enthalpies by 0.06 eV per atom and volumes by 1.7% on average. Its competing phases and elements may have used any of our builds. Put on one zero, their energies agreed within 0.13 meV per atom in nine of ten, but about one magnetic run in fifty ended in another state."}, "notes": ["A learned potential took the relaxation's first steps, and DFT finished it. No distortion of lower symmetry was looked for, except any that an order of spins or orbitals brings, so the crystal may be unstable against one.", "The hull is built from a list of measured and predicted phases of these elements, in the same method. Most of those were relaxed by a learned potential and then loosely by DFT, which in a few left the potential's cell as it was.", "A label such as K1 counts that element's sites, in the structure's order.", "The formation energy is relative to bcc K, double hcp La, fcc Ce and trigonal Se.", "Our list of phases has no other structure of this formula, so none was compared.", "r²SCAN leaves the 4f electron of trivalent Ce at the Fermi level, which can make an insulator a metal. A partly filled 4f shell has several states in r²SCAN, and a calculation can end in one that is up to 0.1 eV per atom above the lowest.", "r²SCAN+rVV10 can choose the wrong magnetic order, or give one to a crystal that really has none.", "The moment on Ce is the spin alone, without the orbital moment, which opposes the spin and is usually larger."], "caution": "Some of these results are doubtful; see the notes after them.", "values": {"formation_energy_eV_per_atom": -2.05, "energy_above_hull_meV_per_atom": 0, "cohesive_energy_eV_per_atom": 4.71, "band_gap_eV": 1.06, "gap_is_direct": true, "least_direct_gap_eV": 1.06, "density_g_per_cm3": 4.46, "volume_Å3_per_atom": 31.36, "magnetic_order": "antiferromagnetic", "kind_of_order_is_decided_in_this_method": false, "net_moment_μB_per_formula_unit": 0.0, "dimensions_of_bonding": 3, "is_polar": false, "nearest_neighbours_Å": {"Ce–Se": 2.99, "La–Se": 3.02, "K–Se": 3.31}, "neighbours": {"K1": "6 Se (2 at 3.31 and 4 at 3.33 Å) [KSe₆ octahedron, angles 82 to 98°]", "K2": "6 Se (2 at 3.31 and 4 at 3.33 Å) [KSe₆ octahedron, angles 82 to 98°]", "La": "6 Se at 3.02 Å [LaSe₆ octahedron, angles 86 to 94°]", "Ce": "6 Se (4 at 2.99 and 2 at 3.00 Å) [CeSe₆ octahedron, angles 86 to 94°]", "Se1": "2 Ce at 3.00 Å, 1 La at 3.02 Å and 3 K (1 at 3.31 and 2 at 3.33 Å)", "Se2": "2 Ce at 2.99 Å, 1 La at 3.02 Å and 3 K (1 at 3.31 and 2 at 3.33 Å)"}, "lowest_mixture_of_other_formulas": [{"formula": "KCeSe2", "space_group": "R-3m", "share_of_atoms": 0.667, "formation_energy_eV_per_atom": -2.028, "structure_is_by_analogy": true}, {"formula": "KLaSe2", "space_group": "R-3m", "share_of_atoms": 0.333, "formation_energy_eV_per_atom": -2.097, "structure_is_by_analogy": true}], "energy_above_that_mixture_meV_per_atom": 0}, "structure": {"cell": {"a": 7.592, "b": 13.15, "c": 7.953, "beta": 108.56}, "sites": [["K", "2a", 0, 0, 0], ["K", "4g", 0, 0.3335, 0], ["La", "2d", 0, 0.5, 0.5], ["Ce", "4h", 0, 0.1666, 0.5], ["Se", "4i", 0.2357, 0, 0.7145], ["Se", "8j", 0.2394, 0.332, 0.7144]], "relaxed_in": "r²SCAN+rVV10", "before_relaxation": {"source": "a calculated one from the Alexandria database", "space_group": "C2/m", "cell": {"a": 7.633, "b": 13.221, "c": 8.075, "beta": 108.37}, "sites": [["K", "2a", 0, 0, 0], ["K", "4g", 0, 0.3338, 0], ["La", "2d", 0, 0.5, 0.5], ["Ce", "4h", 0, 0.1667, 0.5], ["Se", "4i", 0.2335, 0, 0.7104], ["Se", "8j", 0.2384, 0.3317, 0.7102]]}}, "notes_on_the_results": {"notes": ["The lowest orders that were compared lie within 1 meV per magnetic atom of each other, so in this method the crystal would order only below about 10 K, if at all, unless other pairs of spins couple more strongly.", "Through its 6 Se, La shares edges with 6 Ce. Through its 6 Se, Ce shares edges with 3 La and 3 Ce. That count leaves out K.", "The magnetic order is undecided, since the lowest states are too close to rank with confidence.", "The gap depends on the order: in r²SCAN+rVV10 and on the same k-points, another state, with a net moment of 2.0 μB per formula unit, has a gap that is 0.11 eV narrower.", "The band gap is direct, at the zone-boundary point k = (0, 1, 0.5). The valence bands are as high at Γ, to within 0.01 eV. Here k is in the reciprocal axes of the conventional cell.", "Beside the open 4f shell of trivalent Ce, the gap in r²SCAN+rVV10 usually opens at the 4f levels, and one of this size was typically a third of HSE06's in our tests."]}, "run_times": {"relaxation_and_ground_state": ["The learned potential PET-MAD, first guess at the structure, which DFT may not use (12 atoms): 11 s on 4 vCPUs (AMD EPYC).", "r²SCAN+rVV10 single point, 3 runs (12 atoms, spin-polarised): from 73 s to 2.3 min (both of those: 36 k-points, light settings) on 4 vCPUs (Intel Xeon), summing to 4.7 min.", "r²SCAN+rVV10 single point, 11 runs (spin-polarised): from 21 s (24 atoms, 18 k-points, light settings) to 2.3 min (12 atoms, 108 k-points) on 16 vCPUs, summing to 7.3 min.", "r²SCAN+rVV10 relaxation (12 atoms, 60 k-points, spin-polarised, 5 steps): 80 s on 16 vCPUs (AMD EPYC).", "r²SCAN+rVV10 single point (12 atoms, 36 k-points, light settings): 19 s on 4 vCPUs (Intel Xeon).", "r²SCAN+rVV10 single point, 4 runs (24 atoms, spin-polarised, light settings): from 9 s to 28 s (both of those: 18 k-points) on 16 vCPUs, summing to 65 s.", "r²SCAN+rVV10 single point with band energies, 2 runs (12 atoms, 108 k-points, spin-polarised): 2.1 min (bands at 61 k-points) and 3.2 min (bands at 69 k-points) on 16 vCPUs (Intel Xeon).", "Together these used 4.3 vCPU-hours."]}}